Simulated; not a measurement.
{"subject": "A step of wet etching: the Si–O bond of Si(OSiH₃)(OH)₂–OSiH₃, attacked in water by HF₂⁻, with 4 further water molecules", "context": "The cluster is a free molecule that stands for one site of SiO₂, with no lattice to hold it. The etchant is met in buffered and dilute HF. Clusters and etchants are crossed systematically, so this needn't be a workable etch, and one step's rate isn't a film's etch rate.", "cluster_smiles": "O[Si:1](O)(O[SiH3])[O:2][SiH3]", "etchant_smiles": "[F-:3].F", "numbered_atoms": "1 is the centre, 2 leaves it, and 3 or an atom like it attacks. Protons on N, O, S and halogens are free to move, so the names are of the starting forms.", "total_charge": -1, "method": {"search": "A learned potential (OrbMol-v2), with a correction for the solvent that we fitted to DFT, searched at random for the complexes, intermediates and saddles, with protons passing directly or by way of the other molecules. It kept only paths on which the named etchant breaks the named bond, though a water may bind the centre too, and which leave the cluster's other bonds whole. So an attack by another of the molecules, on another bond or on a capping group may be faster. Most of that search ran on a quicker network that we taught to copy the potential, which then refined the lowest. All structures are closed shells, so no path by way of radicals, or of the solid's own electrons and holes, was searched.", "structures_and_vibrations": "B3LYP-D4 in PySCF, in a C-PCM continuum of water with SMD's radii (but at least 2 Å for metals), then converged the lowest candidates, followed each saddle downhill to both its ends by relaxations in short steps, and gave the vibrations, by differences of its forces. Its basis is def2-SVP on H to F, and def2-TZVP on heavier atoms without the main groups' f functions, with diffuse functions on N, chalcogens and halogens. Every structure, vibration and energy here is from DFT or beyond. ", "energies": "Final energies are single points by PySCF, in the def2-TZVPD basis with density fitting, in SMD's continuum of water at 25 °C, with SMD18's radii for Br and I and at least 2 Å for each metal. Elements past Kr have def2's scalar-relativistic core potentials, and there is no other relativity, no spin–orbit coupling and no counterpoise correction. The second continuum is C-PCM, with 1.2 times the van der Waals radii (1.32 Å for H, and at least 2.4 Å for metals) and no surface tensions. The values in a vacuum are on the same structures. There most ions with two or more negative charges don't bind their last electrons, which only the basis holds in. CCSD(T) is a composite estimate of its basis limit in a vacuum, with ωB97M-V's solvation energy added: Hartree–Fock in quadruple zeta, MP2's correlation extrapolated from triple and quadruple zeta (both by PySCF), and Psi4's DLPNO-CCSD(T) less its local MP2 in triple zeta, with its normal cut-offs, but for a tight one on pairs and looser ones on triples. The bases are jun-cc-pV(n+d)Z for H, B to F and Al to Cl, cc-pwCVnZ for the d block, and aug-cc-pwCVnZ less its highest diffuse shell for the heavier p block, with core potentials from Cu on. The d block's outer cores and the heavier p block's d shells are correlated, and other cores are frozen. On 14 small reactions of ours, the local approximation was 0.014 eV (0.6% of their mean size) from canonical CCSD(T) on average, and at most 0.04 eV (3%), and bound every complex a little too weakly.", "charges_and_bond_orders": "Charges, Wiberg's bond orders (both in intrinsic atomic orbitals) and frontier levels are ωB97M-V's in SMD. Atoms are numbered by their lines in that point's own structure, and angles are in degrees.", "free_energies": "A free energy adds to each method's energy the zero-point and thermal terms of a rigid rotor and harmonic oscillator, with Grimme's free-rotor entropy for soft modes, at 1 mol/L. Each state is the lowest arrangement that was found for it, with no symmetry number or entropy of conformers, so values are for one bond. Changes of conformer and of hydrogen bonds, the moves of protons away from an intermediate's centre or within the reactants' and products' complexes, and a metal's uptake of water are all taken to be fast.", "barriers_and_rates": "The barrier is the largest rise in free energy along the path, from the separate reactants, their complex, or any intermediate that is reached before that rise's top. B3LYP-D4, with estimated thermal terms, judges which minima off the path are so reached. But where such a minimum seemed deep enough to raise the barrier, and its way in lay within about 30 kJ/mol of that top, ωB97M-V at 25 °C settles it for all methods. Every method's barrier is along the path that is lowest by ωB97M-V, which needn't be its own lowest. Rates are Eyring's, with no tunnelling or recrossing. The continuum is that of pure water at 25 °C at every temperature, which is a rough stand-in for a hot or concentrated bath, and its own entropy is counted in the energy. Bringing molecules together costs a gas's entropy here, so a barrier from the separate reactants probably grows too fast with temperature, by roughly 15 kJ/mol in 100 K, and these rates give no reliable activation energy."}, "known_errors": "These calculations missed their check against measurements, in every method. On 31 measured rates of molecules in water, ωB97M-V's barriers are 13 kJ/mol (17%) off on average, which is over a hundredfold in rate. It orders 49 of 53 clearly different pairs of molecules' rates rightly, but its differences are about as far off as the measured ones are large. Against 19 etch rates of Si, Ge and their compounds, each taken as one site's barrier, it's 27 kJ/mol (30%) off, and orders only 16 of 21 clear pairs rightly, so it doesn't predict selectivities. Its 22 activation energies are 30 kJ/mol (51%) too low on average. No molecule tested an oxidation, fluoride's attack on Si, or any bond of Si or Ge but Si–O, and nothing tested HfO₂, ZrO₂, a low-k film or any III–V compound but AlN. For Si–O bonds, ωB97M-V's barriers are 13 kJ/mol (19%) too high on average for four methylsiloxanes with H₃O⁺ and OH⁻, but 30 (30%) too low against six etch rates of silica. In our own tests, three new searches in place of the one, with an earlier and less thorough way of following them up, moved 102 barriers by 4 kJ/mol (6%) on average, 13 of them by over 10, and by at most 26. Converging and vibrating the structures again in a triple-zeta basis on every atom moved 21 smaller cases' barriers by 1.2 kJ/mol (1.4%) on average, and by at most 4. The forces leave out the grid's response. Adding it, on a finer grid, moved 34 structures' free energies by 0.3 kJ/mol on average (0.4% of a typical barrier), and by at most 3.", "separate_reactants": {"about": "The zero of every level is the cluster alone at 1 mol/L, and the etchant together with its waters at 1 mol/L, each in the continuum. The etchant's waters are arranged as in a further search, for forms with fewer hydrogen bonds, whose softer vibrations lower the free energy. ", "cluster": {"centre": "Si2", "centre's_charge": 1.96, "centre's_neighbours": [{"atoms": "Si2–O6", "group": "O(Si), which leaves", "length_ang": 1.619, "bond_order": 0.73, "charge": -1.02, "hydrogen_bonds_accepted": 0}, {"atoms": "Si2–O1", "group": "OH", "length_ang": 1.633, "bond_order": 0.76, "charge": -0.91, "hydrogen_bonds_accepted": 0, "angle_from_the_leaving_atom": 105}, {"atoms": "Si2–O3", "group": "OH", "length_ang": 1.636, "bond_order": 0.75, "charge": -0.91, "hydrogen_bonds_accepted": 0, "angle_from_the_leaving_atom": 112}, {"atoms": "Si2–O4", "group": "O(Si)", "length_ang": 1.619, "bond_order": 0.72, "charge": -1.02, "hydrogen_bonds_accepted": 0, "angle_from_the_leaving_atom": 111}], "highest_filled_eV": -11.099, "lowest_empty_eV": 0.637, "imaginary_modes_counted_as_real_per_cm": ["16i"]}, "etchant_with_its_waters": {"molecules": "HF₂⁻ + 4 H₂O", "highest_filled_eV": -11.241, "imaginary_modes_counted_as_real_per_cm": ["29i", "7i"]}}, "mechanism": "associative: the centre takes a new group, and the bond breaks afterwards", "lowest_path_found": [{"point": "the reactants' complex", "molecules": "Si₃H₈O₄ + F⁻ + HF + 4 H₂O", "free_energy_at_25_C_kJ_per_mol": {"ωB97M-V": 24.6, "PBE0-D3(BJ)": 11.8, "r²SCAN-D4": 5.9, "LC-ωPBE-D3(BJ)": 23.1, "ωB97M-V in C-PCM": 16.7}, "energy_without_thermal_terms_by_ωB97M-V_kJ_per_mol": -55.2, "centre": "Si2", "centre's_charge": 1.93, "centre's_neighbours": [{"atoms": "Si2–O6", "group": "O(Si), which leaves", "length_ang": 1.626, "bond_order": 0.72, "charge": -1.02, "hydrogen_bonds_accepted": 0}, {"atoms": "Si2–O1", "group": "OH", "length_ang": 1.638, "bond_order": 0.74, "charge": -0.92, "hydrogen_bonds_accepted": 1, "angle_from_the_leaving_atom": 108}, {"atoms": "Si2–O3", "group": "OH", "length_ang": 1.618, "bond_order": 0.8, "charge": -0.95, "hydrogen_bonds_accepted": 0, "angle_from_the_leaving_atom": 106}, {"atoms": "Si2–O4", "group": "O(Si)", "length_ang": 1.631, "bond_order": 0.71, "charge": -1.02, "hydrogen_bonds_accepted": 0, "angle_from_the_leaving_atom": 110}]}, {"point": "saddle 1", "what": "Between the two ends of its descents, Si2–F8 forms and H29 moves from O11 to F9.", "unstable_mode_per_cm": "144i", "that_mode_mostly_changes": ["Si2–F8"], "free_energy_at_25_C_kJ_per_mol": {"ωB97M-V": 50.6, "PBE0-D3(BJ)": 53.5, "r²SCAN-D4": 35.8, "LC-ωPBE-D3(BJ)": 61.1, "ωB97M-V in C-PCM": 52.7}, "energy_without_thermal_terms_by_ωB97M-V_kJ_per_mol": -45.6, "centre": "Si2", "centre's_charge": 1.89, "centre's_neighbours": [{"atoms": "Si2–O6", "group": "O(Si), which leaves", "length_ang": 1.681, "bond_order": 0.63, "charge": -1.03, "hydrogen_bonds_accepted": 0}, {"atoms": "Si2–O1", "group": "OH", "length_ang": 1.658, "bond_order": 0.72, "charge": -0.89, "hydrogen_bonds_accepted": 1, "angle_from_the_leaving_atom": 96}, {"atoms": "Si2–O3", "group": "OH", "length_ang": 1.666, "bond_order": 0.71, "charge": -0.88, "hydrogen_bonds_accepted": 1, "angle_from_the_leaving_atom": 95}, {"atoms": "Si2–O4", "group": "O(Si)", "length_ang": 1.645, "bond_order": 0.7, "charge": -1.01, "hydrogen_bonds_accepted": 0, "angle_from_the_leaving_atom": 100}, {"atoms": "Si2–F8", "group": "F", "length_ang": 2.099, "bond_order": 0.26, "charge": -0.64, "hydrogen_bonds_accepted": 2, "angle_from_the_leaving_atom": 176}], "other_changing_bonds": [{"atoms": "F9–H29", "length_ang": 1.12, "bond_order": 0.43}, {"atoms": "O11–H29", "length_ang": 1.237, "bond_order": 0.4}]}, {"point": "intermediate 1", "what": "an adduct", "molecules": "Si₃H₈O₄F⁻ + HF + 4 H₂O", "free_energy_at_25_C_kJ_per_mol": {"ωB97M-V": 38.6, "PBE0-D3(BJ)": 39.3, "r²SCAN-D4": 28.5, "LC-ωPBE-D3(BJ)": 44.7, "ωB97M-V in C-PCM": 35.0}, "energy_without_thermal_terms_by_ωB97M-V_kJ_per_mol": -53.9, "centre": "Si2", "centre's_charge": 1.89, "centre's_neighbours": [{"atoms": "Si2–O6", "group": "O(Si), which leaves", "length_ang": 1.733, "bond_order": 0.56, "charge": -1.01, "hydrogen_bonds_accepted": 1}, {"atoms": "Si2–O1", "group": "OH", "length_ang": 1.688, "bond_order": 0.67, "charge": -0.87, "hydrogen_bonds_accepted": 1, "angle_from_the_leaving_atom": 91}, {"atoms": "Si2–O3", "group": "OH", "length_ang": 1.682, "bond_order": 0.69, "charge": -0.87, "hydrogen_bonds_accepted": 1, "angle_from_the_leaving_atom": 91}, {"atoms": "Si2–O4", "group": "O(Si)", "length_ang": 1.666, "bond_order": 0.66, "charge": -1.01, "hydrogen_bonds_accepted": 0, "angle_from_the_leaving_atom": 93}, {"atoms": "Si2–F8", "group": "F", "length_ang": 1.795, "bond_order": 0.43, "charge": -0.63, "hydrogen_bonds_accepted": 1, "angle_from_the_leaving_atom": 178}]}, {"point": "saddle 2", "what": "Between the two ends of its descents, H28 moves from F9 to O6.", "unstable_mode_per_cm": "88i", "that_mode_mostly_changes": ["O6–H28", "F9–H28"], "free_energy_at_25_C_kJ_per_mol": {"ωB97M-V": 42.7, "PBE0-D3(BJ)": 44.9, "r²SCAN-D4": 31.7, "LC-ωPBE-D3(BJ)": 50.5, "ωB97M-V in C-PCM": 37.7}, "energy_without_thermal_terms_by_ωB97M-V_kJ_per_mol": -49.9, "centre": "Si2", "centre's_charge": 1.91, "centre's_neighbours": [{"atoms": "Si2–O6", "group": "OH(Si), which leaves", "length_ang": 1.885, "bond_order": 0.42, "charge": -0.92, "hydrogen_bonds_accepted": 0}, {"atoms": "Si2–O1", "group": "OH", "length_ang": 1.671, "bond_order": 0.71, "charge": -0.9, "hydrogen_bonds_accepted": 1, "angle_from_the_leaving_atom": 90}, {"atoms": "Si2–O3", "group": "OH", "length_ang": 1.659, "bond_order": 0.72, "charge": -0.89, "hydrogen_bonds_accepted": 1, "angle_from_the_leaving_atom": 91}, {"atoms": "Si2–O4", "group": "O(Si)", "length_ang": 1.663, "bond_order": 0.65, "charge": -1.01, "hydrogen_bonds_accepted": 0, "angle_from_the_leaving_atom": 86}, {"atoms": "Si2–F8", "group": "F", "length_ang": 1.697, "bond_order": 0.5, "charge": -0.64, "hydrogen_bonds_accepted": 0, "angle_from_the_leaving_atom": 178}], "other_changing_bonds": [{"atoms": "O6–H28", "length_ang": 1.197, "bond_order": 0.42}, {"atoms": "F9–H28", "length_ang": 1.152, "bond_order": 0.4}]}, {"point": "intermediate 2", "what": "an adduct", "molecules": "Si₃H₉O₄F + F⁻ + 4 H₂O", "free_energy_at_25_C_kJ_per_mol": {"ωB97M-V": 41.4, "PBE0-D3(BJ)": 43.9, "r²SCAN-D4": 31.1, "LC-ωPBE-D3(BJ)": 48.2, "ωB97M-V in C-PCM": 35.9}, "energy_without_thermal_terms_by_ωB97M-V_kJ_per_mol": -48.1, "centre": "Si2", "centre's_charge": 1.91, "centre's_neighbours": [{"atoms": "Si2–O6", "group": "OH(Si), which leaves", "length_ang": 1.875, "bond_order": 0.41, "charge": -0.89, "hydrogen_bonds_accepted": 0}, {"atoms": "Si2–O1", "group": "OH", "length_ang": 1.659, "bond_order": 0.72, "charge": -0.9, "hydrogen_bonds_accepted": 1, "angle_from_the_leaving_atom": 91}, {"atoms": "Si2–O3", "group": "OH", "length_ang": 1.667, "bond_order": 0.72, "charge": -0.92, "hydrogen_bonds_accepted": 0, "angle_from_the_leaving_atom": 87}, {"atoms": "Si2–O4", "group": "O(Si)", "length_ang": 1.662, "bond_order": 0.65, "charge": -1.01, "hydrogen_bonds_accepted": 0, "angle_from_the_leaving_atom": 86}, {"atoms": "Si2–F8", "group": "F", "length_ang": 1.707, "bond_order": 0.5, "charge": -0.64, "hydrogen_bonds_accepted": 0, "angle_from_the_leaving_atom": 178}]}, {"point": "saddle 3", "what": "Between the two ends of its descents, Si2–O6 breaks.", "unstable_mode_per_cm": "116i", "that_mode_mostly_changes": ["Si2–O6"], "free_energy_at_25_C_kJ_per_mol": {"ωB97M-V": 42.8, "PBE0-D3(BJ)": 49.1, "r²SCAN-D4": 35.7, "LC-ωPBE-D3(BJ)": 52.5, "ωB97M-V in C-PCM": 40.6}, "energy_without_thermal_terms_by_ωB97M-V_kJ_per_mol": -46.1, "centre": "Si2", "centre's_charge": 1.93, "centre's_neighbours": [{"atoms": "Si2–O6", "group": "OH(Si), which leaves", "length_ang": 2.237, "bond_order": 0.21, "charge": -0.87, "hydrogen_bonds_accepted": 0}, {"atoms": "Si2–O1", "group": "OH", "length_ang": 1.638, "bond_order": 0.75, "charge": -0.9, "hydrogen_bonds_accepted": 1, "angle_from_the_leaving_atom": 85}, {"atoms": "Si2–O3", "group": "OH", "length_ang": 1.63, "bond_order": 0.78, "charge": -0.92, "hydrogen_bonds_accepted": 0, "angle_from_the_leaving_atom": 85}, {"atoms": "Si2–O4", "group": "O(Si)", "length_ang": 1.641, "bond_order": 0.68, "charge": -1.01, "hydrogen_bonds_accepted": 0, "angle_from_the_leaving_atom": 79}, {"atoms": "Si2–F8", "group": "F", "length_ang": 1.656, "bond_order": 0.55, "charge": -0.62, "hydrogen_bonds_accepted": 0, "angle_from_the_leaving_atom": 177}], "other_imaginary_modes_counted_as_real_per_cm": ["8i"]}, {"point": "the products' complex", "molecules": "Si₂H₅O₃F + SiH₄O + F⁻ + 4 H₂O", "free_energy_at_25_C_kJ_per_mol": {"ωB97M-V": 27.0, "PBE0-D3(BJ)": 19.2, "r²SCAN-D4": 10.9, "LC-ωPBE-D3(BJ)": 33.1, "ωB97M-V in C-PCM": 19.4}, "energy_without_thermal_terms_by_ωB97M-V_kJ_per_mol": -66.1, "centre": "Si2", "centre's_charge": 1.99, "centre's_neighbours": [{"atoms": "Si2–O6", "group": "OH(Si), which leaves", "length_ang": 3.862, "bond_order": 0, "charge": -0.92, "hydrogen_bonds_accepted": 1}, {"atoms": "Si2–O1", "group": "OH", "length_ang": 1.609, "bond_order": 0.82, "charge": -0.95, "hydrogen_bonds_accepted": 0}, {"atoms": "Si2–O3", "group": "OH", "length_ang": 1.622, "bond_order": 0.78, "charge": -0.93, "hydrogen_bonds_accepted": 1}, {"atoms": "Si2–O4", "group": "O(Si)", "length_ang": 1.619, "bond_order": 0.72, "charge": -1.02, "hydrogen_bonds_accepted": 0}, {"atoms": "Si2–F8", "group": "F", "length_ang": 1.615, "bond_order": 0.61, "charge": -0.59, "hydrogen_bonds_accepted": 0}]}], "barrier": {"at_25_C_kJ_per_mol": {"ωB97M-V": 50.6, "PBE0-D3(BJ)": 53.5, "r²SCAN-D4": 35.8, "LC-ωPBE-D3(BJ)": 61.1, "ωB97M-V in C-PCM": 52.7}, "range_over_the_methods_kJ_per_mol": 25.3, "that_range_as_percent_of_ωB97M-V's_barrier": 50, "by_ωB97M-V_it_runs": "from the separate reactants to saddle 1", "its_parts_by_ωB97M-V_kJ_per_mol": {"energy_in_a_vacuum": -125.3, "the_continuum": 79.7, "zero_point_energy": 21.5, "thermal_enthalpy": -12.2, "minus_T_times_entropy": 86.8}, "the_same_rise_by_the_structures'_B3LYP-D4_kJ_per_mol": 64.3}, "rates": [{"celsius": 25, "barrier_by_ωB97M-V_kJ_per_mol": 50.6, "log10_of_the_rate_per_second_with_1_mol_per_L_of_etchant": {"ωB97M-V": 3.9, "PBE0-D3(BJ)": 3.4, "r²SCAN-D4": 6.5, "LC-ωPBE-D3(BJ)": 2.1, "ωB97M-V in C-PCM": 3.6}, "log10_of_the_dilute_rate_constant_from_the_separate_reactants_by_ωB97M-V_L_per_mol_s": 3.9}, {"celsius": 80, "barrier_by_ωB97M-V_kJ_per_mol": 65.4, "log10_of_the_rate_per_second_with_1_mol_per_L_of_etchant": {"ωB97M-V": 3.2, "PBE0-D3(BJ)": 2.8, "r²SCAN-D4": 5.4, "LC-ωPBE-D3(BJ)": 1.6, "ωB97M-V in C-PCM": 2.9}}], "another_path": {"mechanism": "associative: the centre takes a new group, and the bond breaks afterwards", "points": ["the reactants' complex", {"point": "saddle 4", "what": "Between the two ends of its descents, Si2–F8 forms and H14 moves from F9 to O1.", "unstable_mode_per_cm": "120i", "that_mode_mostly_changes": ["Si2–F8"], "free_energy_at_25_C_kJ_per_mol": {"ωB97M-V": 62.5, "PBE0-D3(BJ)": 67.6, "r²SCAN-D4": 58.9, "LC-ωPBE-D3(BJ)": 70.3, "ωB97M-V in C-PCM": 58.3}, "energy_without_thermal_terms_by_ωB97M-V_kJ_per_mol": -18.4, "centre": "Si2", "centre's_charge": 1.92, "centre's_neighbours": [{"atoms": "Si2–O6", "group": "O(Si), which leaves", "length_ang": 1.627, "bond_order": 0.73, "charge": -1.01, "hydrogen_bonds_accepted": 0}, {"atoms": "Si2–O1", "group": "OH", "length_ang": 1.673, "bond_order": 0.65, "charge": -0.85, "hydrogen_bonds_accepted": 1, "angle_from_the_leaving_atom": 100}, {"atoms": "Si2–O3", "group": "OH", "length_ang": 1.653, "bond_order": 0.71, "charge": -0.88, "hydrogen_bonds_accepted": 1, "angle_from_the_leaving_atom": 117}, {"atoms": "Si2–O4", "group": "O(Si)", "length_ang": 1.63, "bond_order": 0.73, "charge": -1.01, "hydrogen_bonds_accepted": 0, "angle_from_the_leaving_atom": 117}, {"atoms": "Si2–F8", "group": "F", "length_ang": 2.343, "bond_order": 0.15, "charge": -0.68, "hydrogen_bonds_accepted": 1, "angle_from_the_leaving_atom": 80}], "other_changing_bonds": [{"atoms": "O1–H14", "length_ang": 1.407, "bond_order": 0.25}, {"atoms": "F9–H14", "length_ang": 1.013, "bond_order": 0.56}], "other_imaginary_modes_counted_as_real_per_cm": ["36i"]}, {"point": "intermediate 3", "what": "an adduct", "molecules": "Si₃H₉O₄F + F⁻ + 4 H₂O", "free_energy_at_25_C_kJ_per_mol": {"ωB97M-V": 39.7, "PBE0-D3(BJ)": 41.2, "r²SCAN-D4": 29.2, "LC-ωPBE-D3(BJ)": 45.9, "ωB97M-V in C-PCM": 35.3}, "energy_without_thermal_terms_by_ωB97M-V_kJ_per_mol": -56.4, "centre": "Si2", "centre's_charge": 1.91, "centre's_neighbours": [{"atoms": "Si2–O6", "group": "O(Si), which leaves", "length_ang": 1.662, "bond_order": 0.68, "charge": -1.02, "hydrogen_bonds_accepted": 0}, {"atoms": "Si2–O1", "group": "OH₂", "length_ang": 1.868, "bond_order": 0.43, "charge": -0.73, "hydrogen_bonds_accepted": 0, "angle_from_the_leaving_atom": 86}, {"atoms": "Si2–O3", "group": "OH", "length_ang": 1.645, "bond_order": 0.77, "charge": -0.93, "hydrogen_bonds_accepted": 0, "angle_from_the_leaving_atom": 124}, {"atoms": "Si2–O4", "group": "O(Si)", "length_ang": 1.677, "bond_order": 0.65, "charge": -1.01, "hydrogen_bonds_accepted": 1, "angle_from_the_leaving_atom": 116}, {"atoms": "Si2–F8", "group": "F", "length_ang": 1.722, "bond_order": 0.48, "charge": -0.63, "hydrogen_bonds_accepted": 0, "angle_from_the_leaving_atom": 91}]}, {"point": "saddle 5", "what": "Between the two ends of its descents, H24 moves from O1 to O10, H25 moves from O10 to O11 and H26 moves from O11 to F9.", "unstable_mode_per_cm": "672i", "that_mode_mostly_changes": ["O10–H25", "O11–H25"], "free_energy_at_25_C_kJ_per_mol": {"ωB97M-V": 61.2, "PBE0-D3(BJ)": 57.1, "r²SCAN-D4": 41.3, "LC-ωPBE-D3(BJ)": 63.0, "ωB97M-V in C-PCM": 62.1}, "energy_without_thermal_terms_by_ωB97M-V_kJ_per_mol": -21.7, "centre": "Si2", "centre's_charge": 1.9, "centre's_neighbours": [{"atoms": "Si2–O6", "group": "O(Si), which leaves", "length_ang": 1.675, "bond_order": 0.66, "charge": -1.02, "hydrogen_bonds_accepted": 0}, {"atoms": "Si2–O1", "group": "OH", "length_ang": 1.74, "bond_order": 0.56, "charge": -0.88, "hydrogen_bonds_accepted": 1, "angle_from_the_leaving_atom": 93}, {"atoms": "Si2–O3", "group": "OH", "length_ang": 1.687, "bond_order": 0.68, "charge": -0.89, "hydrogen_bonds_accepted": 1, "angle_from_the_leaving_atom": 119}, {"atoms": "Si2–O4", "group": "O(Si)", "length_ang": 1.672, "bond_order": 0.66, "charge": -1.02, "hydrogen_bonds_accepted": 0, "angle_from_the_leaving_atom": 120}, {"atoms": "Si2–F8", "group": "F", "length_ang": 1.78, "bond_order": 0.44, "charge": -0.64, "hydrogen_bonds_accepted": 0, "angle_from_the_leaving_atom": 89}], "other_changing_bonds": [{"atoms": "O1–H24", "length_ang": 1.454, "bond_order": 0.23}, {"atoms": "F9–H26", "length_ang": 1.375, "bond_order": 0.23}, {"atoms": "O10–H24", "length_ang": 1.052, "bond_order": 0.61}, {"atoms": "O10–H25", "length_ang": 1.222, "bond_order": 0.41}, {"atoms": "O11–H25", "length_ang": 1.196, "bond_order": 0.43}, {"atoms": "O11–H26", "length_ang": 1.054, "bond_order": 0.6}]}, "intermediate 1", "saddle 2", "intermediate 2", "saddle 3", "the products' complex"], "barrier_at_25_C_kJ_per_mol": {"ωB97M-V": 62.5, "PBE0-D3(BJ)": 67.6, "r²SCAN-D4": 58.9, "LC-ωPBE-D3(BJ)": 70.3, "ωB97M-V in C-PCM": 62.1}}, "net_reaction": {"about": "That bond's reaction with the neutral reagent, between separate molecules in the continuum with no explicit water, each at 1 mol/L but for water, which is pure. Against eight measured equilibria, ωB97M-V's net reactions are 28 kJ/mol (109%) too favourable for the four in which HF replaces a borate's OH, and 6 (47%) off on average for the rest. Against the NBS tables (Wagman et al., J. Phys. Chem. Ref. Data 11, Suppl. 2, 1982), ωB97M-V in SMD hydrates a lone HF 14 kJ/mol (43%) too weakly, and a water 4 kJ/mol (16%) too strongly, which by itself makes the side with HF too high.", "smiles": "F + O[Si](O)(O[SiH3])O[SiH3] >> O[SiH3] + O[Si](O)(F)O[SiH3]", "free_energy_at_25_C_kJ_per_mol": {"ωB97M-V": -26.8, "PBE0-D3(BJ)": -24.6, "r²SCAN-D4": -29.7, "LC-ωPBE-D3(BJ)": -23.0, "CCSD(T)": -25.6, "ωB97M-V in C-PCM": -24.1}, "energy_without_thermal_terms_by_ωB97M-V_kJ_per_mol": -21.8}, "starts_in_the_search": 9297, "series": ["Si–OSiH₃, with OH or OSiH₃ on the centre, in which what changes is the number of OSiH₃ groups on the centre", "Si(OSiH₃)–OSiH₃, with OH or F on the centre, in which what changes is the number of F groups on the centre", "Si(OSiH₃)(OH)₂–OSiH₃ with each etchant"], "structures_ang": {"the separate cluster": ["O -2.441 0.734 0.450", "Si -0.810 0.674 0.385", "O -0.113 2.071 0.872", "O -0.294 0.429 -1.129", "Si 0.935 0.482 -2.228", "O -0.396 -0.566 1.340", "Si 0.429 -1.984 1.510", "H -2.897 1.464 0.005", "H -0.295 2.407 1.763", "H 0.892 1.777 -2.947", "H 2.237 0.339 -1.533", "H 0.745 -0.633 -3.183", "H 1.373 -1.848 2.644", "H 1.174 -2.278 0.263", "H -0.540 -3.069 1.789"], "the reactants' complex": ["O 0.276 1.010 -0.236", "Si -0.690 0.576 1.013", "O -2.008 -0.240 0.546", "O 0.178 -0.301 2.080", "Si 1.623 -0.630 2.792", "O -1.220 1.938 1.725", "Si -0.849 3.194 2.723", "F -1.680 -2.108 -1.124", "F 1.224 -1.197 -3.687", "O -1.147 1.719 -2.480", "O -1.073 -0.871 -3.253", "O 1.935 -0.858 -1.074", "O 0.562 -3.069 -0.215", "H 0.928 0.321 -0.579", "H -1.898 -0.995 -0.116", "H 2.700 0.177 2.170", "H 1.532 -0.309 4.236", "H 1.920 -2.072 2.623", "H 0.150 2.759 3.730", "H -0.292 4.314 1.927", "H -2.090 3.631 3.400", "H -0.637 2.306 -3.059", "H -0.581 1.582 -1.683", "H 1.524 -1.679 -0.703", "H -1.325 -1.378 -2.414", "H -1.160 0.094 -3.024", "H 1.794 -0.946 -2.042", "H 0.477 -3.159 0.746", "H 0.156 -1.058 -3.494", "H -0.328 -2.749 -0.530"], "saddle 1": ["O 0.864 0.688 -0.148", "Si -0.109 0.535 1.185", "O -1.747 0.249 1.070", "O 0.628 0.085 2.585", "Si 1.174 -1.326 3.240", "O -0.278 2.183 1.473", "Si 0.387 3.546 0.865", "F -0.031 -1.515 0.744", "F 0.305 -1.722 -3.116", "O -0.177 1.054 -2.725", "O -1.340 -2.039 -1.458", "O 2.083 -1.689 -0.958", "O -2.644 0.322 -1.639", "H 1.343 -0.112 -0.459", "H -1.963 -0.695 1.051", "H 1.772 -0.956 4.548", "H 0.076 -2.289 3.493", "H 2.229 -1.956 2.413", "H -0.155 4.696 1.631", "H 1.868 3.547 1.001", "H 0.047 3.732 -0.569", "H 0.207 1.078 -1.820", "H 0.046 0.154 -3.035", "H 1.429 -1.975 -0.288", "H -0.858 -1.902 -0.592", "H -1.935 -1.241 -1.544", "H 1.603 -1.772 -1.807", "H -1.860 0.704 -2.100", "H -0.489 -1.900 -2.345", "H -2.476 0.515 -0.694"], "intermediate 1": ["O -1.528 -0.687 0.082", "Si 0.047 -0.535 0.672", "O 1.314 -0.111 -0.349", "O 0.358 -0.956 2.253", "Si 0.686 -2.342 3.072", "O -0.227 1.125 1.085", "Si -0.278 1.823 2.568", "F 0.319 -2.244 0.195", "F -0.570 -0.320 -3.674", "O 1.923 2.071 -1.895", "O 0.131 -2.780 -2.536", "O -0.593 2.867 -1.026", "O -1.966 0.839 -2.120", "H -1.736 -1.585 -0.217", "H 1.725 -0.871 -0.787", "H 0.805 -1.976 4.505", "H -0.407 -3.335 2.925", "H 1.964 -2.952 2.630", "H -0.624 3.252 2.353", "H -1.318 1.226 3.445", "H 1.029 1.770 3.271", "H 1.939 1.748 -2.809", "H 1.731 1.272 -1.347", "H 0.286 2.767 -1.455", "H -0.104 -1.907 -2.910", "H 0.200 -2.628 -1.573", "H -0.497 2.305 -0.219", "H -1.508 1.679 -1.832", "H -1.178 0.208 -3.001", "H -1.922 0.276 -1.304"], "saddle 2": ["O 1.100 -0.079 1.764", "Si 1.118 0.107 0.104", "O -0.122 0.902 -0.660", "O 2.316 -0.592 -0.814", "Si 3.761 -0.135 -1.453", "O 0.223 -1.542 -0.075", "Si 0.756 -2.780 -1.063", "F 1.977 1.562 0.264", "F -1.836 -1.853 1.011", "O -3.144 2.036 0.982", "O -2.711 -0.032 -0.868", "O -1.758 0.307 2.697", "O -0.915 3.416 -0.012", "H 0.821 -0.954 2.067", "H -0.978 0.437 -0.820", "H 3.602 1.025 -2.364", "H 4.733 0.208 -0.387", "H 4.274 -1.292 -2.225", "H -0.309 -3.812 -0.975", "H 0.877 -2.351 -2.473", "H 2.022 -3.376 -0.584", "H -1.866 -0.513 2.165", "H -2.685 1.485 1.658", "H -2.437 2.631 0.644", "H -2.989 0.716 -0.289", "H -2.603 -0.777 -0.243", "H -0.812 0.511 2.588", "H -0.819 -1.712 0.490", "H -0.542 2.543 -0.298", "H -1.054 3.912 -0.832"], "intermediate 2": ["O 0.218 -0.041 1.188", "Si 1.054 0.843 0.061", "O 0.264 1.974 -0.876", "O 2.640 0.459 -0.253", "Si 4.126 0.891 0.305", "O 0.640 -0.399 -1.282", "Si 1.761 -1.374 -2.057", "F 1.478 2.000 1.243", "F -1.646 -0.732 -1.747", "O -1.295 -2.244 0.512", "O -3.180 1.168 -0.676", "O -3.162 -1.477 2.430", "O -2.247 1.060 1.931", "H -0.217 -0.881 0.902", "H 0.227 2.849 -0.464", "H 4.261 0.596 1.753", "H 5.119 0.090 -0.450", "H 4.385 2.333 0.073", "H 2.700 -0.582 -2.879", "H 2.487 -2.235 -1.101", "H 0.945 -2.231 -2.952", "H -4.090 -1.537 2.158", "H -1.594 -1.829 -0.324", "H -2.015 -2.064 1.160", "H -2.944 2.002 -1.109", "H -2.610 0.486 -1.112", "H -2.919 -0.523 2.311", "H -0.454 -0.538 -1.533", "H -1.324 0.761 1.772", "H -2.607 1.175 1.018"], "saddle 3": ["O 0.271 0.584 1.670", "Si 0.858 1.167 0.257", "O -0.163 1.699 -0.897", "O 2.360 0.683 -0.197", "Si 3.916 1.220 -0.190", "O 0.415 -0.872 -0.549", "Si 1.596 -1.892 -1.123", "F 1.266 2.661 0.842", "F -1.997 -1.558 -0.416", "O -2.206 1.771 2.428", "O -3.643 0.307 0.527", "O -1.759 0.127 -2.488", "O -1.047 -1.770 2.071", "H -0.104 -0.330 1.740", "H -0.673 1.076 -1.469", "H 4.040 2.464 -0.988", "H 4.370 1.480 1.198", "H 4.749 0.156 -0.795", "H 0.915 -3.148 -1.530", "H 2.273 -1.309 -2.302", "H 2.588 -2.205 -0.070", "H -1.995 -0.553 -1.814", "H -2.743 1.278 1.766", "H -1.297 1.452 2.260", "H -3.847 0.869 -0.235", "H -3.035 -0.388 0.170", "H -2.583 0.606 -2.666", "H -0.546 -1.189 -0.511", "H -0.490 -2.561 2.120", "H -1.490 -1.825 1.191"], "the products' complex": ["O 1.157 -0.068 2.099", "Si 1.362 1.245 1.192", "O -0.003 1.917 0.629", "O 2.430 0.945 0.013", "Si 3.132 1.469 -1.386", "O 0.113 -1.520 -1.197", "Si 1.561 -2.299 -1.143", "F 2.028 2.374 2.137", "F -1.869 -2.181 0.176", "O -2.537 1.365 1.856", "O -3.267 -0.080 -0.419", "O -0.974 0.955 -1.594", "O -1.228 -1.058 2.445", "H 0.236 -0.470 2.231", "H -0.376 1.586 -0.253", "H 2.189 1.293 -2.514", "H 3.489 2.902 -1.256", "H 4.352 0.664 -1.612", "H 1.442 -3.683 -1.675", "H 2.502 -1.540 -1.998", "H 2.099 -2.384 0.238", "H -0.491 0.094 -1.601", "H -2.935 0.936 1.065", "H -1.680 1.704 1.524", "H -4.127 -0.295 -0.809", "H -2.819 -0.950 -0.215", "H -1.880 0.694 -1.309", "H -0.672 -1.836 -0.629", "H -1.766 -0.235 2.397", "H -1.468 -1.544 1.609"], "saddle 4": ["O 0.485 1.457 1.112", "Si 0.279 -0.085 0.495", "O -0.176 0.251 -1.058", "O -0.887 -0.695 1.455", "Si -1.749 -2.105 1.551", "O 1.781 -0.673 0.711", "Si 2.580 -2.083 0.381", "F 0.020 -2.200 -0.480", "F 2.369 2.880 0.581", "O -0.127 -4.676 -1.188", "O 1.089 4.259 -1.565", "O -1.250 2.682 -1.683", "O -1.628 3.067 0.990", "H 1.596 2.268 0.817", "H -0.341 -0.582 -1.536", "H -0.902 -3.270 1.881", "H -2.676 -1.888 2.694", "H -2.578 -2.355 0.351", "H 3.954 -1.855 0.903", "H 2.695 -2.350 -1.069", "H 2.015 -3.242 1.106", "H -0.922 1.755 -1.587", "H -1.031 -4.810 -1.508", "H -0.325 2.043 1.148", "H -0.091 -3.715 -0.920", "H 1.576 3.823 -0.841", "H -1.877 2.677 -2.421", "H 0.264 3.735 -1.650", "H -2.450 2.675 1.324", "H -1.691 3.012 0.006"], "intermediate 3": ["O 0.253 0.968 -0.726", "Si -0.653 -0.639 -1.022", "O -1.882 0.160 -1.769", "O -0.718 -0.906 0.632", "Si -1.079 -2.282 1.483", "O 0.728 -1.140 -1.798", "Si 1.213 -2.550 -2.494", "F -1.429 -2.144 -1.334", "F -0.781 2.967 0.321", "O -2.186 2.891 -1.858", "O 1.816 1.101 3.018", "O 2.590 0.680 0.449", "O -0.817 1.328 2.376", "H 2.893 -0.238 0.376", "H -1.888 1.144 -1.835", "H -0.215 -3.411 1.067", "H -0.808 -1.961 2.905", "H -2.505 -2.660 1.342", "H 2.606 -2.342 -2.959", "H 0.368 -2.900 -3.662", "H 1.195 -3.671 -1.523", "H 1.159 0.852 -0.302", "H -1.686 3.344 -2.553", "H -0.191 1.780 -0.280", "H -1.674 3.054 -1.020", "H 0.846 1.247 2.854", "H 2.381 0.812 1.411", "H 2.142 1.937 3.385", "H -0.820 0.526 1.812", "H -0.858 2.055 1.703"], "saddle 5": ["O 0.386 0.289 0.649", "Si -0.097 -1.318 0.189", "O -0.338 -0.836 -1.409", "O -1.340 -1.264 1.307", "Si -2.524 -2.324 1.725", "O 1.380 -1.975 0.625", "Si 1.996 -3.498 0.578", "F -0.644 -2.945 -0.285", "F 1.163 3.346 -1.760", "O -1.270 2.149 0.915", "O -0.057 4.111 0.194", "O 2.500 1.325 -0.788", "O -0.775 1.649 -2.582", "H 1.170 0.634 0.162", "H -0.637 -1.552 -1.987", "H -1.975 -3.594 2.261", "H -3.318 -1.672 2.798", "H -3.435 -2.623 0.592", "H 3.385 -3.413 1.096", "H 2.048 -4.041 -0.803", "H 1.235 -4.435 1.442", "H 3.217 1.664 -0.232", "H -2.004 1.985 0.301", "H -0.599 1.347 0.794", "H -0.690 3.159 0.544", "H 0.476 3.827 -0.670", "H 2.058 2.131 -1.168", "H -0.667 4.822 -0.060", "H -0.590 0.797 -2.129", "H -0.055 2.257 -2.298"]}, "run_times": ["search by a learned potential (OrbMol-v2) plus a model of solvation (30 atoms): 654 s on 32 vCPUs (AMD EPYC).", "convergence of saddles, with the descents to their ends, by B3LYP-D4 in C-PCM water, in PySCF, 5 runs (30 atoms): 490 to 2,035 s each on 16 vCPUs (AMD EPYC, Intel Xeon).", "relaxation of the lowest candidates by B3LYP-D4 in C-PCM water, in PySCF, 7 runs (30 atoms): 78 to 817 s each on 16 vCPUs (AMD EPYC, Intel Xeon).", "vibrations by B3LYP-D4 in C-PCM water, in PySCF, 11 runs (30 atoms): 539 to 1,104 s each on 32 vCPUs (AMD EPYC, Intel Xeon).", "def2-TZVPD single points in PySCF, in four functionals in SMD water, and in ωB97M-V also in C-PCM and a vacuum, 11 runs (30 atoms): 505 to 1,150 s each on 8 vCPUs (AMD EPYC, Intel Xeon).", "search by a learned potential (OrbMol-v2) plus a model of solvation, 3 runs (11 to 15 atoms): 97 to 422 s each on 16 vCPUs (AMD EPYC).", "relaxation of the lowest candidates by B3LYP-D4 in C-PCM water, in PySCF, 5 runs (2 to 15 atoms): 12 to 315 s each on 4 vCPUs (AMD EPYC, Intel Xeon).", "vibrations by B3LYP-D4 in C-PCM water, in PySCF (15 atoms): 145 s on 16 vCPUs (AMD EPYC).", "vibrations by B3LYP-D4 in C-PCM water, in PySCF, 4 runs (2 to 15 atoms): 7 to 337 s each on 4 vCPUs (AMD EPYC).", "search by a learned potential (OrbMol-v2) plus a model of solvation, 2 runs (2 to 6 atoms): 11 to 18 s each on 4 vCPUs (AMD EPYC).", "def2-TZVPD single points in PySCF, in four functionals in SMD water, and in ωB97M-V also in C-PCM and a vacuum, 5 runs (2 to 15 atoms): 11 to 253 s each on 4 vCPUs (AMD EPYC)."]}